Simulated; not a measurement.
{"formula": "Ba4Al3TiO4(PO4)4F4", "space_group": "P-1", "property": "electric field gradients and quadrupole couplings", "method": {"name": "r²SCAN", "program": "dft", "known_error": "In our tests on 74 crystals, none a known magnet or with a U, 83 quadrupole couplings lay typically 10% from the measured ones, but small ones can be far off, and in four salts with nearly degenerate d orbitals Fe's Mössbauer splittings were mostly 1.6 to 3 times too large."}, "notes": ["The gradients are for atoms at rest. Vzz is the tensor's principal value of largest size. A coupling is the size of eQVzz/h, for the isotope's tabulated quadrupole moment Q (Stone, IAEA, INDC(NDS)-0833, 2021). A site's number counts its element's sites in the structure's order.", "The gradients are those of the magnetic state, whose order, uneven filling of the orbitals or slight distortion can give a site a gradient or an asymmetry that the structure's symmetry forbids. Where it makes a site's atoms differ, the largest is given. An NQR line leaves out the hyperfine field of that order, which would split it.", "The remaining notes are on the crystal's structure and ground state.", "r²SCAN can give a metal moments that are too large, or that the real one lacks, and can choose the wrong order."], "caution": "Some of these results are doubtful; see the notes after them.", "values": {"sites": {"Ba1": {"Vzz_1e21_V_per_m2": -7.56, "asymmetry": 0.74, "isotope": "137Ba", "quadrupole_coupling_size_MHz": 43.1, "highest_NQR_line_MHz": 23.4}, "Ba2": {"Vzz_1e21_V_per_m2": -8.08, "asymmetry": 0.85, "isotope": "137Ba", "quadrupole_coupling_size_MHz": 46.1, "highest_NQR_line_MHz": 25.7}, "Al1": {"Vzz_1e21_V_per_m2": 1.61, "asymmetry": 0.94, "Vzz_axis": "at 77° to its shortest bond (to O)", "isotope": "27Al", "quadrupole_coupling_size_MHz": 5.7, "highest_NQR_line_MHz": 1.52}, "Al2": {"Vzz_1e21_V_per_m2": 0.95, "asymmetry": 0.69, "Vzz_axis": "at 88° to its shortest bond (to F)", "isotope": "27Al", "quadrupole_coupling_size_MHz": 3.38, "highest_NQR_line_MHz": 0.942}, "Al3": {"Vzz_1e21_V_per_m2": -1.48, "asymmetry": 0.7, "Vzz_axis": "towards a neighbouring O", "isotope": "27Al", "quadrupole_coupling_size_MHz": 5.24, "highest_NQR_line_MHz": 1.46}, "Ti": {"Vzz_1e21_V_per_m2": -8.93, "asymmetry": 0.27, "isotope": "49Ti", "quadrupole_coupling_size_MHz": 53.4, "highest_NQR_line_MHz": 11.4}, "P1": {"Vzz_1e21_V_per_m2": 2.34, "asymmetry": 0.99}, "P2": {"Vzz_1e21_V_per_m2": -2.32, "asymmetry": 0.34}, "O1": {"Vzz_1e21_V_per_m2": 7.62, "asymmetry": 0.14, "isotope": "17O", "quadrupole_coupling_size_MHz": 4.72, "highest_NQR_line_MHz": 1.41}, "O2": {"Vzz_1e21_V_per_m2": 22.4, "asymmetry": 0.39, "isotope": "17O", "quadrupole_coupling_size_MHz": 13.8, "highest_NQR_line_MHz": 4.04}, "O3": {"Vzz_1e21_V_per_m2": 8.51, "asymmetry": 0.17, "isotope": "17O", "quadrupole_coupling_size_MHz": 5.27, "highest_NQR_line_MHz": 1.57}, "O4": {"Vzz_1e21_V_per_m2": 8.95, "asymmetry": 0.14, "isotope": "17O", "quadrupole_coupling_size_MHz": 5.54, "highest_NQR_line_MHz": 1.66}, "O5": {"Vzz_1e21_V_per_m2": 9.23, "asymmetry": 0.31, "isotope": "17O", "quadrupole_coupling_size_MHz": 5.71, "highest_NQR_line_MHz": 1.68}, "O6": {"Vzz_1e21_V_per_m2": 8.37, "asymmetry": 0.34, "isotope": "17O", "quadrupole_coupling_size_MHz": 5.18, "highest_NQR_line_MHz": 1.52}, "O7": {"Vzz_1e21_V_per_m2": 9.72, "asymmetry": 0.45, "isotope": "17O", "quadrupole_coupling_size_MHz": 6.02, "highest_NQR_line_MHz": 1.74}, "O8": {"Vzz_1e21_V_per_m2": 8.94, "asymmetry": 0.17, "isotope": "17O", "quadrupole_coupling_size_MHz": 5.53, "highest_NQR_line_MHz": 1.65}, "O9": {"Vzz_1e21_V_per_m2": 10.6, "asymmetry": 0.4, "isotope": "17O", "quadrupole_coupling_size_MHz": 6.59, "highest_NQR_line_MHz": 1.92}, "O10": {"Vzz_1e21_V_per_m2": 7.69, "asymmetry": 0.16, "isotope": "17O", "quadrupole_coupling_size_MHz": 4.76, "highest_NQR_line_MHz": 1.42}, "F1": {"Vzz_1e21_V_per_m2": 6.64, "asymmetry": 0.08}, "F2": {"Vzz_1e21_V_per_m2": 6.62, "asymmetry": 0.16}}}, "structure": {"cell": {"a": 5.192, "b": 6.997, "c": 12.705, "alpha": 90.15, "beta": 90.3, "gamma": 101.94}, "sites": [["Ba", "2i", 0.0442, 0.1902, 0.3007], ["Ba", "2i", 0.4549, 0.3104, 0.8026], ["Al", "1a", 0, 0, 0], ["Al", "1c", 0, 0.5, 0], ["Al", "1f", 0.5, 0, 0.5], ["Ti", "1h", 0.5, 0.5, 0.5], ["P", "2i", 0.0705, 0.701, 0.3853], ["P", "2i", 0.4315, 0.8033, 0.891], ["O", "2i", 0.0658, 0.7981, 0.2789], ["O", "2i", 0.0809, 0.2611, 0.9563], ["O", "2i", 0.1478, 0.8513, 0.4742], ["O", "2i", 0.1967, 0.4382, 0.5953], ["O", "2i", 0.2313, 0.9415, 0.8879], ["O", "2i", 0.2725, 0.563, 0.3821], ["O", "2i", 0.2911, 0.0699, 0.0883], ["O", "2i", 0.3502, 0.6512, 0.9793], ["O", "2i", 0.423, 0.2369, 0.4552], ["O", "2i", 0.4337, 0.7037, 0.7846], ["F", "2i", 0.0953, 0.4604, 0.133], ["F", "2i", 0.398, 0.0446, 0.6328]], "relaxed_in": "r²SCAN", "starting_structure": "a calculated one from the Materials Project"}, "ground_state": {"method": "r²SCAN", "program": "dft", "energy_above_hull_meV_per_atom": 78, "magnetic_order": "ferrimagnetic", "kind_of_order_is_decided_in_this_method": false}, "notes_on_the_results": {"notes": ["By Löwdin's projections, Al1's p orbital along the axis of Vzz holds 0.42 electrons, and the two across it 0.42 each on average; Al2's p orbital along the axis of Vzz holds 0.42 electrons, and the two across it 0.40 each on average; Al3's p orbital along the axis of Vzz holds 0.44 electrons, and the two across it 0.39 each on average. These counts move charge from anions to cations, so they compare only between sites with like neighbours, and to about 0.03 electron. In our tests an imbalance of under 0.2 electron followed the gradient poorly.", "At Ba1, Ba2, Ti, P1, P2, O1, O2, O3, O4, O5, O6, O7, O8, O9, O10, F1 and F2, a coarser mesh of k-points may change the gradient by up to a quarter, or by 0.04 × 10²¹ V/m² where it is small.", "Where the asymmetry is near 1, Vzz's sign and axis say little.", "The remaining notes are on the crystal's structure and ground state.", "The magnetic order is undecided, since the lowest states are too close to rank with confidence.", "The ground state's Fermi level lies about 0.2 eV below a gap of about 0.6 eV, with 1 hole between them for every 36 atoms. The crystal's carriers and moments are those of holes in its anions' p bands. A functional without exact exchange spreads such holes too far, and so can a hybrid on the same symmetric structure. A real crystal would probably trap them, on single anions or in bonds between two, and not be a magnetic metal."]}, "run_times": {"this_property": ["r²SCAN single point with electric field gradients, 2 runs (36 atoms, spin-polarised): 3.5 min (120 k-points) and 5.0 min (240 k-points) on 16 vCPUs (AMD EPYC).", "r²SCAN single point (36 atoms, 192 k-points, spin-polarised): 6.2 min on 16 vCPUs (AMD EPYC).", "Together these used 3.9 vCPU-hours."]}}